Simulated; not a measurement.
{"material": "Cl in Cu", "family": "solutes and stacking faults in copper", "design": {"metal": "Cu", "solute": "Cl"}, "method": "The DFT code. r²SCAN with PAW at 420 eV and Gaussian smearing of 0.2 eV, extrapolated to none. Periodic stacks of six close-packed layers of four atoms, with and without an intrinsic fault, have their atoms relaxed in a fixed cell, on a mesh of 15×15×5 k-points, or 17×17×6 in Cu. A solute's volume comes from the stress in a cube of 108 atoms, which the learned potential PET-OMat relaxes first. It has 6×6×6 k-points, or 3×3×3 where a solute off centre leaves too little symmetry, which moved three solutes' volumes by 0.3 to 0.8 Å³. Solutes from Ti to Co, Nb to Ru and Ta to Os are given a starting spin. If PET-OMat finds that a rattle lowers any stack with the solute, all four start from its rattled minima. Those stacks, and the ones with spin in Ag or Au, have 11×11×4 k-points, or 13×13×5 in Cu. Those with Fe or Co have 9×9×3, which moved their unrelaxed slopes by under 0.2 mJ/m². They are also relaxed from four random fillings of that atom's d shell, and the lowest state counts.", "check_against_measurements": {"summary": "Six pure metals' faults were compared with the medians of electron microscopy's values (among them Cockayne 1971, Stobbs 1971, Jenkins 1972, Carter 1977, Mills 1989 and Balk 2001), and the ratio between two of them was about 30% off. Five solutes' slopes were 1.6 mJ/m² off for each at.%, against 2.7 for predicting no change: Sn in Ag (Ruff 1967), and in Cu, where ours were all steeper, Al (Carter 1977 and others), Mn (Phil. Mag. A 56, 161, 1987), Zn (Howie 1961) and Ge (J. Phys. Soc. Japan 18 Suppl. II, 118, 1963), the last two being single alloys of 8 to 10 at.% that we set against other studies' pure Cu. A sixth, Mg in Al (Kritzinger 1967), whose measured change is within its own error, was missed by 36. Those slopes took the pure metal as the zero. After tests in thicker stacks the third layer replaced it, and the same five are then 0.95 mJ/m² off, which is no fresh test. Differences between solutes were tested only within Cu, while nothing checks a solute in Au or the added volume.", "properties": {"slope of the stacking-fault energy": {"bar": "missed, with an error of 1.6 mJ/m² on five solutes in Cu and Ag, which is just at the bar and beats the 2.7 of predicting no change, though counting an imprecise measurement in Al would make both about 15, and the slope's zero has since been changed", "least_change_taken_as_resolved": "2.4 mJ/m² per at.%"}}}, "no_result": "In DFT the solute moves off centre even three layers from the fault, while symmetry holds it in the stack with none, so the two can't be compared.", "run_times": ["r²SCAN equation of state in the DFT code (1 atoms): 16 s on 16 vCPUs (Intel Xeon).", "vibrations with the learned potential PET-OMat (108 atoms): 66 s on 16 vCPUs (Intel Xeon).", "search for sites, and vibrations, with the learned potential PET-OMat (108 atoms): 94 s on 16 vCPUs (Intel Xeon).", "r²SCAN relaxation, 4 runs (24 to 108 atoms): 39 to 151 s each on 16 vCPUs (AMD EPYC).", "r²SCAN relaxation, 4 runs (24 atoms): 69 to 1,366 s each on 60 vCPUs (AMD EPYC).", "search for states of lower symmetry with the learned potential PET-OMat (24 atoms): 20 s on 16 vCPUs (Intel Xeon)."]}